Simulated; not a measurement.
{"formula": "Mn4SiO4(TeO3)Cl2", "space_group": "P2_1/m", "property": "relaxed structure and formation energy", "method": {"name": "r²SCAN+U+rVV10 (U = 1.7 eV on Mn)", "program": "dft", "known_error": "On oxides and halides with a U in our tests, it missed measured formation enthalpies by 0.03 eV per atom and volumes by 2% on average. Its competing phases and elements may have used any of our builds. Put on one zero, their energies agreed within 0.13 meV per atom in nine of ten, but about one magnetic run in fifty ended in another state."}, "notes": ["A learned potential took the relaxation's first steps, and DFT finished it. No distortion of lower symmetry was looked for, except any that an order of spins or orbitals brings, so the crystal may be unstable against one.", "The values with spin–orbit coupling rest on a further run, with no atom moved and the spins started along c. All the others leave it out.", "The hull is built from a list of measured and predicted phases of these elements, in the same method. Most of those were relaxed by a learned potential and then loosely by DFT, which in a few left the potential's cell as it was.", "The energies of the metals with a U, and of O₂, F₂ and Cl₂, each have a shift that is fitted to measured formation enthalpies.", "A label such as Mn1 counts that element's sites, in the structure's order.", "Our list of phases has no other structure of this formula, so none was compared.", "Its gap is called direct or indirect in the zone of the magnetic cell, which is twice as large as the crystal's primitive cell and folds its bands.", "In our tests on oxides of divalent Mn or Ni, the gap in r²SCAN with a U was mostly too narrow, by up to 1.8 eV.", "r²SCAN+U+rVV10 can choose the wrong magnetic order, or give one to a crystal that really has none."], "caution": "Some of these results are doubtful; see the notes after them.", "structure": {"cell": {"a": 5.489, "b": 6.384, "c": 12.568, "beta": 94.25}, "sites": [["Mn", "2e", 0.0122, 0.25, 0.3313], ["Mn", "2e", 0.1446, 0.25, 0.8321], ["Mn", "4f", 0.3627, 0.0066, 0.1426], ["Si", "2e", 0.8456, 0.25, 0.0614], ["O", "2e", 0.1277, 0.25, 0.1121], ["O", "2e", 0.4844, 0.25, 0.7526], ["O", "2e", 0.8364, 0.25, 0.9302], ["O", "4f", 0.1065, 0.5446, 0.2807], ["O", "4f", 0.2895, 0.5357, 0.9036], ["Te", "2e", 0.7036, 0.25, 0.6414], ["Cl", "2e", 0.1478, 0.25, 0.5175], ["Cl", "2e", 0.5711, 0.25, 0.3254]], "relaxed_in": "r²SCAN+U+rVV10 (U = 1.7 eV on Mn)", "before_relaxation": {"source": "a measured one from the Crystallography Open Database", "space_group": "P2_1/m", "cell": {"a": 5.494, "b": 6.442, "c": 12.605, "beta": 94.16}, "sites": [["Mn", "2e", 0.0181, 0.25, 0.3316], ["Mn", "2e", 0.1457, 0.25, 0.832], ["Mn", "4f", 0.36, 0.0057, 0.1397], ["Si", "2e", 0.8452, 0.25, 0.0616], ["O", "2e", 0.1256, 0.25, 0.1142], ["O", "2e", 0.4845, 0.25, 0.7552], ["O", "2e", 0.8401, 0.25, 0.9309], ["O", "4f", 0.1077, 0.546, 0.2809], ["O", "4f", 0.2913, 0.5368, 0.9056], ["Te", "2e", 0.702, 0.25, 0.6447], ["Cl", "2e", 0.1488, 0.25, 0.5163], ["Cl", "2e", 0.5739, 0.25, 0.3225]]}}, "values": {"formation_energy_eV_per_atom": -2.043, "energy_above_hull_meV_per_atom": 0, "band_gap_eV": 2.8, "gap_is_direct": true, "least_direct_gap_eV": 2.8, "density_g_per_cm3": 4.22, "volume_Å3_per_atom": 14.64, "magnetic_order": "antiferromagnetic", "kind_of_order_is_decided_in_this_method": true, "net_moment_μB_per_formula_unit": 0.0, "formation_energy_with_spin_orbit_eV_per_atom": -2.039, "band_gap_with_spin_orbit_eV": 2.76, "dimensions_of_bonding": 2, "is_polar": false, "nearest_neighbours_Å": {"Si–O": 1.63, "O–Te": 1.9, "Mn–O": 2.04, "Mn–Cl": 2.4}, "neighbours": {"Mn1": "3 O (2 at 2.06 and 1 at 2.87 Å, the nearest two 131° apart) and 3 Cl (1 at 2.40, 1 at 2.42 and 1 at 3.07 Å)", "Mn2": "6 O at 2.16 to 2.31 Å [MnO₆ octahedron, angles 69 to 115°]", "Mn3": "5 O at 2.04 to 2.34 Å and 1 Cl at 2.93 Å [MnO₅Cl octahedron, uneven bonds, angles 71 to 118°; 1 more O at 3.01 Å]", "Si": "4 O (3 at 1.63 and 1 at 1.65 Å) [SiO₄ tetrahedron, angles 107 to 114°]", "O1": "1 Si at 1.63 Å and 3 Mn (2 at 2.04 and 1 at 2.87 Å)", "O2 and O4": "1 Te at 1.90 to 1.91 Å and 3 Mn at 2.06 to 2.34 Å", "O3": "1 Si at 1.65 Å and 3 Mn (2 at 2.14 and 1 at 2.17 Å)", "O5": "1 Si at 1.63 Å and 2 Mn at 2.04 and 2.16 Å", "Te": "3 O (2 at 1.90 and 1 at 1.91 Å) [TeO₃ trigonal pyramid]", "Cl1": "1 Mn at 2.40 Å", "Cl2": "4 Mn (1 at 2.42, 2 at 2.93 and 1 at 3.07 Å)"}, "shortest_distances_of_other_pairs_Å": {"Mn–Mn": 3.11, "Mn–Si": 3.18, "Mn–Te": 3.21, "Si–Si": 3.98}, "lowest_mixture_of_other_formulas": [{"formula": "Mn7SiO12", "space_group": "I4_1/acd", "share_of_atoms": 0.485, "formation_energy_eV_per_atom": -2.226}, {"formula": "MnCl2", "space_group": "R-3m", "share_of_atoms": 0.177, "formation_energy_eV_per_atom": -1.635, "structure_is_from": "the Materials Project"}, {"formula": "Mn5(TeO3)4Cl2", "space_group": "P2_1/c", "share_of_atoms": 0.174, "formation_energy_eV_per_atom": -1.597}, {"formula": "SiO2", "space_group": "P3_221", "share_of_atoms": 0.127, "formation_energy_eV_per_atom": -3.09, "structure_is_from": "the Materials Project"}, {"formula": "Te", "share_of_atoms": 0.036}], "energy_above_that_mixture_meV_per_atom": -2}, "measured": ["Measured at an unlisted temperature: a = 5.494 Å, b = 6.442 Å, c = 12.605 Å and β = 94.16° (Zimmermann et al., Journal of Solid State Chemistry, 2014; COD 1562272). The relaxed volume is 1.3% smaller. In the measured cell, the relaxed fractional coordinates put every atom within 0.05 Å of its measured place.", "Measured: volume 14.83 Å³/atom (293 K, diffraction)."], "notes_on_the_results": {"notes": ["Through its 3 O and 3 Cl, Mn1 shares faces with 2 Mn, and corners with 6 Mn (Mn–O/Cl–Mn 111 to 177°), 1 Si and 2 Te. Through its 6 O, Mn2 shares edges with 4 Mn and 1 Te, and corners with 2 Mn (Mn–O–Mn 124°), 3 Si and 1 Te. Through its 5 O and 1 Cl, Mn3 shares a face with 1 Mn, edges with 4 Mn and 1 Te, and corners with 1 Mn (Mn–Cl–Mn 111°) and 3 Si. Through its 4 O, Si shares corners with 10 Mn. Through its 3 O, Te shares edges with 3 Mn, and corners with 3 Mn.", "The strongest bonds, judged by their lengths, form layers, and the shortest contact between those is Te–Cl at 2.99 Å.", "The formation energy is relative to Mn's fitted energy, diamond Si, O₂'s fitted energy, trigonal Te and Cl₂'s fitted energy.", "In its magnetic order, a distortion shifts atoms by up to 0.01 Å, which is averaged out in the structure that is given.", "Occupations of the d shells' natural orbitals, out of 1 for each spin, with U = 1.7 eV on Mn: Mn1, majority 1.00 × 2, 0.99 × 3 and minority 0.08, 0.07, 0.05, 0.03 × 2; Mn2, majority 1.00 × 3, 0.99, 0.98 and minority 0.09, 0.07, 0.03 × 2, 0.02; Mn3, majority 1.00 × 3, 0.98 × 2 and minority 0.09, 0.07, 0.05, 0.04, 0.03."]}, "run_times": {"relaxation_and_ground_state": ["The learned potential PET-OMat, first guess at the structure, which DFT may not use (30 atoms): 11 s on 4 vCPUs (AMD EPYC).", "r²SCAN+U+rVV10 single point, 62 runs (spin-polarised): from 8 s (30 atoms, 18 k-points, light settings) to 25 s (60 atoms, 8 k-points, light settings) on 16 vCPUs (AMD EPYC), summing to 15 min.", "r²SCAN+U+rVV10 relaxation, 6 runs (spin-polarised): from 31 s (30 atoms, 24 k-points, 8 steps) to 1.9 min (60 atoms, 15 k-points, 10 steps) on 16 vCPUs (AMD EPYC), summing to 6.2 min.", "r²SCAN+U+rVV10 single point with band energies, 4 runs (60 atoms, spin-polarised): from 50 s (12 k-points, bands at 12 k-points) to 4.0 min (60 k-points, bands at 86 k-points) on 16 vCPUs (AMD EPYC), summing to 9.2 min.", "r²SCAN+U+rVV10+SOC single point with band energies (60 atoms, 12 k-points, bands at 12 k-points): 12 min on 32 vCPUs (AMD EPYC).", "Together these used 15 vCPU-hours."]}}